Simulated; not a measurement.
{"formula": "LuPdSn", "space_group": "P-62m", "property": "Bader charges", "method": {"name": "r²SCAN, with Bader's analysis of the density", "program": "our DFT code", "known_error": "In our tests on over 100 crystals, our DFT code's and VASP's mean charges of an element differed by 0.01 e in the median, and by about 0.3 e at most, in perchlorates, where our DFT code's match a calculation with all the electrons."}, "notes": ["Sites are numbered by element in the order of the structure's list, and are given only where an element's atoms differ by 0.05 e or more.", "A Bader charge is not an oxidation state: in a salt it's usually smaller, and in an alloy it also counts how the atoms share the space.", "Our own script averages the atoms' charges, and gives any maximum of the density on a bond between two like atoms of a non-metal or metalloid to those atoms.", "Electrons between the atoms, as in an electride, count as an atom's unless the density has a maximum there.", "The values leave out spin–orbit coupling."], "structure": {"cell": {"a": 7.462, "c": 3.885}, "sites": [["Lu", "3f", 0.4036, 0, 0], ["Pd", "1a", 0, 0, 0], ["Pd", "2d", "1/3", "2/3", 0.5], ["Sn", "3g", 0.7379, 0, 0.5]], "relaxed_in": "r²SCAN", "starting_structure": "a calculated one from the Materials Project"}, "values": {"mean_charges_e": {"Lu": 1.65, "Pd": -1.37, "Sn": -0.28}, "charges_of_unlike_sites_e": {"Pd1": -1.14, "Pd2": -1.49}, "mean_basin_volumes_Å3": {"Lu": 15.2, "Pd": 23.4, "Sn": 23.8}}, "ground_state": {"method": "r²SCAN", "program": "our DFT code", "energy_above_hull_meV_per_atom": 0, "magnetic_order": "none"}, "run_times": {"this_property": ["Our DFT code, r²SCAN single point with Bader charges (9 atoms, 637 k-points): 50 s on 4 vCPUs (AMD EPYC)."]}}